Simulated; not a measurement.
{"formula": "C7H12N2O3", "space_group": "P-1", "property": "effective masses", "method": {"name": "r²SCAN+rVV10 without spin–orbit coupling or phonons, as the bare bands' conductivity masses, averaged over each edge's carriers at 300 K", "program": "The DFT code and BoltzTraP2 26.3.1"}, "notes": ["A carrier's mass is the harmonic mean over directions.", "The distance to the next band is the least at one k-point, among the states within 0.1 eV of the edge.", "A density-of-states mass gives the effective density of states at 300 K, and can lie under the conductivity mass where a band isn't parabolic.", "Values are capped at 50 mₑ. A heavier mass is only rough, and the interpolation's noise can make it far too light.", "Coordinates of k are in the reciprocal axes of the conventional cell.", "The remaining notes are on the crystal's structure and ground state.", "In a crystal of molecules, the gap in r²SCAN+rVV10 was typically 35 to 45% narrower than by G₀W₀ in our tests."], "structure": {"cell": {"a": 7.291, "b": 7.511, "c": 7.874, "alpha": 89.56, "beta": 100.15, "gamma": 110.52}, "sites": [["C", "2i", 0.0779, 0.2235, 0.3628], ["C", "2i", 0.0831, 0.8016, 0.177], ["C", "2i", 0.2771, 0.696, 0.932], ["C", "2i", 0.2972, 0.8159, 0.2323], ["C", "2i", 0.3467, 0.5826, 0.6647], ["C", "2i", 0.4079, 0.2692, 0.0617], ["C", "2i", 0.4218, 0.2006, 0.9066], ["H", "2i", -0.0107, 0.6596, 0.1213], ["H", "2i", 0.0287, 0.8287, 0.2908], ["H", "2i", 0.0694, 0.9057, 0.0826], ["H", "2i", 0.1643, 0.0501, 0.5129], ["H", "2i", 0.1198, 0.6658, 0.881], ["H", "2i", 0.208, 0.5998, 0.6052], ["H", "2i", 0.2852, 0.2829, 0.1136], ["H", "2i", 0.3095, 0.1306, 0.7956], ["H", "2i", 0.3071, 0.7117, 0.3273], ["H", "2i", 0.3283, 0.4325, 0.6674], ["H", "2i", 0.3917, 0.9581, 0.2878], ["H", "2i", 0.4655, 0.655, 0.5947], ["O", "2i", 0.1003, 0.873, 0.6235], ["O", "2i", 0.1307, 0.3657, 0.2748], ["O", "2i", 0.225, 0.1685, 0.45], ["N", "2i", 0.3807, 0.775, 0.0869], ["N", "2i", 0.4031, 0.6685, 0.8403]], "relaxed_in": "r²SCAN+rVV10", "starting_structure": "a measured one from the Crystallography Open Database"}, "values": {"electron_mass_mₑ": 5.9, "electron_masses_by_direction_mₑ": {"at 4° from [10−1]": 4.0, "at 9° from [101]": 5.4, "at 9° from the normal to the ac plane": 13}, "electron_density_of_states_mass_mₑ": 4.8, "effective_density_of_conduction_states_at_300_K_per_cm3": 2.7e+20, "conduction_bottom_at": "zone-boundary point k = (0, 0.5, −0.5)", "distance_to_the_next_conduction_band_eV": 0.1, "hole_mass_mₑ": "over 50", "hole_masses_by_direction_mₑ": {"at 23° from a": "over 50", "at 16° from c": "over 50", "at 11° from the normal to the ac plane": "over 50"}, "hole_density_of_states_mass_mₑ": 23, "effective_density_of_valence_states_at_300_K_per_cm3": 2.8e+21, "valence_top_at": "zone-boundary point k = (0, 0.5, −0.5)", "distance_to_the_next_valence_band_eV": 0.53}, "ground_state": {"method": "r²SCAN+rVV10", "program": "dft", "energy_above_hull_meV_per_atom": 149, "magnetic_order": "none"}, "notes_on_the_results": {"notes": ["Holes, whose edge lies at the zone-boundary point k = (0, 0.5, −0.5): 65 mₑ at 23° from a, 170 at 16° from c and 910 at 11° from the normal to the ac plane, with a harmonic mean of 130. Their density-of-states mass, with all bands and valleys, is 23.4 mₑ. At the edge's own wavevector, the next band lies 0.57 eV lower. Among the states within 0.1 eV of the edge, that vertical distance falls to about 0.53 eV.", "The remaining notes are on the crystal's structure and ground state.", "Its volume ends 7% smaller than in the measured structure from which it began. The calculation leaves out thermal and zero-point expansion."], "on_the_method": {"known_error": "We have no test on crystals of molecules or on bands as narrow as its electrons' and holes', whose masses depend strongly on the functional, and whose real carriers often hop as small polarons."}}, "run_times": {"this_property": ["r²SCAN+rVV10 single point with band energies, 5 runs (48 atoms, 36 k-points): from 9 s (bands at 20 k-points) to 29 s (bands at 320 k-points) on 16 vCPUs (AMD EPYC), summing to 1.8 min.", "BoltzTraP2, band interpolation and Boltzmann transport (48 atoms, 3 bands, 362 irreducible k-points): 4 s on 4 vCPUs (Intel Xeon).", "Together these used 29 vCPU-minutes."]}}